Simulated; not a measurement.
{"formula": "Ba3Sn2Sb2", "space_group": "C2/m", "property": "Bader charges", "method": {"name": "r²SCAN+rVV10, with Bader's analysis of the density", "program": "our DFT code", "known_error": "In our tests on over 100 crystals, our DFT code's and VASP's mean charges of an element differed by 0.01 e in the median, and by about 0.3 e at most, in perchlorates, where our DFT code's match a calculation with all the electrons."}, "notes": ["A Bader charge is not an oxidation state: in a salt it's usually smaller, and in an alloy it also counts how the atoms share the space.", "Our own script averages the atoms' charges, and gives any maximum of the density on a bond between two like atoms of a non-metal or metalloid to those atoms.", "The values leave out spin–orbit coupling."], "caution": "The crystal's structure or ground state is in some doubt; see the notes after the results.", "values": {"mean_charges_e": {"Ba": 1.25, "Sn": -0.51, "Sb": -1.38}, "mean_basin_volumes_Å3": {"Ba": 30.3, "Sn": 35.9, "Sb": 50.6}}, "structure": {"cell": {"a": 13.076, "b": 4.805, "c": 9.747, "beta": 120.39}, "sites": [["Ba", "2a", 0, 0, 0], ["Ba", "4i", 0.165, 0, 0.6199], ["Sn", "4i", 0.2906, 0, 0.1045], ["Sb", "4i", 0.4581, 0, 0.7012]], "relaxed_in": "r²SCAN+rVV10", "starting_structure": "a calculated one from the Alexandria database"}, "ground_state": {"method": "r²SCAN+rVV10", "program": "our DFT code", "energy_above_hull_meV_per_atom": 31, "magnetic_order": "none"}, "notes_on_the_results": {"notes": ["The remaining notes are on the crystal's structure and ground state.", "In r²SCAN+rVV10, a gap as narrow as this crystal's is often half the real one, or less."]}, "run_times": {"this_property": ["Our DFT code, r²SCAN+rVV10 single point with Bader charges (7 atoms, 180 k-points): 27 s on 4 vCPUs (AMD EPYC)."]}}